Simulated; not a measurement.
{"formula": "Cu2NiAsO6", "space_group": "C2/c", "property": "refractive index and optical absorption", "method": {"name": "r²SCAN+U by independent particles, moved to HSE06's gap, without excitons, local fields, phonons or spin–orbit coupling", "program": "dft", "known_error": "We have no test on magnets, and in our tests on 54 other crystals with direct gaps over 1.2 eV, it missed the refractive index measured below the gap by 3% on average."}, "notes": ["The onsets share the error of HSE06's gap. In our tests on 44 magnetic insulators of 3d metals, HSE06 missed the measured gap, mostly an edge of absorption, by 0.7 eV on average, and was usually too wide.", "Coordinates of k are in the reciprocal axes of the conventional cell.", "The remaining notes are on the crystal's structure and ground state.", "r²SCAN binds monovalent Cu in oxides too weakly against divalent Cu and the metal, by about 0.1 eV for each Cu atom in our test against measurement. So it makes Cu₂O unstable against CuO and Cu, though the real one is stable.", "r²SCAN+U can choose the wrong magnetic order, or give one to a crystal that really has none."], "caution": "Some of these results are doubtful; see the notes after them.", "structure": {"cell": {"a": 9.62, "b": 8.372, "c": 4.962, "beta": 83.47}, "sites": [["Cu", "8f", 0.2279, 0.1342, 0.2379], ["Ni", "4e", 0, 0.4203, 0.25], ["As", "4e", 0, 0.7778, 0.25], ["O", "8f", 0.1124, 0.2686, 0.0333], ["O", "8f", 0.1052, 0.4097, 0.5857], ["O", "8f", 0.1208, 0.095, 0.5819]], "relaxed_in": "r²SCAN+U (U = 2.4 eV on Ni)", "starting_structure": "a calculated one from the Alexandria database"}, "values": {"refractive_index_at_long_wavelengths": 2.53, "electronic_permittivity": 6.38, "refractive_index_at_589_nm": 2.91, "refractive_index_at_589_nm_by_polarisation": {"at 26° from c": 2.66, "along b": 2.93, "at 32° from a": 3.12}, "birefringence_at_long_wavelengths": 0.268, "birefringence_at_589_nm": 0.463, "abbe_number": null, "onset_of_direct_absorption_at_1_per_μm_eV": 2.45, "onset_above_band_gap_eV": 0.07, "onset_of_direct_absorption_at_10_per_μm_eV": 2.51, "direct_absorption_at_589_nm_per_μm": 0, "efficiency_of_an_ideal_solar_cell_0.5_μm_thick_by_direct_absorption_percent": 13.1}, "ground_state": {"method": "r²SCAN+U", "program": "dft", "energy_above_hull_meV_per_atom": 109, "magnetic_order": "antiferromagnetic"}, "notes_on_the_results": {"notes": ["Every transition is moved up by 1.71 eV, which makes the least direct gap 2.45 eV, as in HSE06. The band gap in HSE06 is 2.38 eV, and without phonons nothing is absorbed between the two.", "The transition across r²SCAN+U's least direct gap, at the zone-boundary point k = (0.5, 0.5, 0), is weak: its Kane energy 2|p|²/m is 0.03 eV, as a mean over polarisations. No transition at that point up to 3.0 eV higher has a mean Kane energy of 1 eV. But absorption is strong just above that gap, so the transition across the least direct gap doesn't describe the edge.", "The polarisations' onsets lie close together: their spread, from where one reaches 1 per μm to where all do, is 0.03 eV.", "Up to 9 eV, the mean ε₂, smoothed by 0.1 eV, has a peak of 7.3 at 3.3 eV.", "The mean index rises by 0.8358 from 656 to 486 nm, for an Abbe number of 2.3, which doesn't count, since the crystal absorbs at or near those wavelengths.", "Sunlight (AM1.5G) offers 7.8 mA/cm² above the band gap of 2.38 eV, of which a film 500 nm thick on a mirror, with no reflection at its front, absorbs 6.9 by direct transitions. With only the radiative loss of a perfect absorber with that gap, a film's efficiency would be 13.1%. That is as uncertain as the absorption near the edge.", "The shift exceeds the gap that it corrects, so the strength of the absorption near the edge is uncertain. Where that absorption is strong, the index is uncertain too, even at long wavelengths. In a magnet one shift for all transitions is crude, and those within an ion's own shell, which colour many such crystals, are missing.", "The remaining notes are on the crystal's structure and ground state.", "The crystal's relaxation moved far from the starting structure.", "The crystal has moments on Cu, which has no U, and in our tests on such compounds the gap in r²SCAN+U was typically a third of HSE06's."]}, "run_times": {"this_property": ["HSE06 single point with band energies (20 atoms, 45 k-points, bands at 7 k-points, spin-polarised): 85 s on 16 vCPUs (AMD EPYC).", "r²SCAN+U single point with independent-particle optics (20 atoms, 192 k-points, 48-point k-mesh for the optics, 166 bands, k·p interpolation between the k-points, spin-polarised): 71 s on 16 vCPUs (AMD EPYC).", "r²SCAN+U single point with independent-particle optics (20 atoms, 192 k-points, 1 k-point for the optics, 35 empty bands, spin-polarised): 86 s on 16 vCPUs (AMD EPYC).", "Together these used 65 vCPU-minutes."]}}